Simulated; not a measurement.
{"formula": "Na3SnCl6", "space_group": "R3", "property": "effective masses", "method": {"name": "r²SCAN+rVV10 without spin–orbit coupling or phonons, as the bare bands' conductivity masses, averaged over each edge's carriers at 300 K", "program": "The DFT code and BoltzTraP2 26.3.1"}, "notes": ["A carrier's mass is the harmonic mean over directions.", "The distance to the next band is the least at one k-point, among the states within 0.1 eV of the edge.", "The moments are held in their order, which a real crystal may have lost at 300 K. Another order, even of nearly the same energy, can halve or double a heavy mass.", "Values are capped at 50 mₑ. A heavier mass is only rough, and the interpolation's noise can make it far too light.", "The remaining notes are on the crystal's structure and ground state.", "r²SCAN+rVV10 can choose the wrong magnetic order, or give one to a crystal that really has none."], "caution": "Some of these results are doubtful; see the notes after them.", "structure": {"cell": {"a": 6.886, "c": 18.411}, "sites": [["Na", "3a", 0, 0, 0], ["Na", "3a", 0, 0, 0.1988], ["Na", "3a", 0, 0, 0.4922], ["Sn", "3a", 0, 0, 0.6901], ["Cl", "9b", 0.0325, 0.34, 0.7648], ["Cl", "9b", 0.0373, 0.6695, 0.2676]], "relaxed_in": "r²SCAN+rVV10", "starting_structure": "a calculated one from the Alexandria database"}, "values": {"electron_mass_mₑ": 15, "electron_masses_by_direction_mₑ": {"in the ab plane": 11, "along c": 37}, "electron_density_of_states_mass_mₑ": 5.6, "effective_density_of_conduction_states_at_300_K_per_cm3": 3.3e+20, "distance_to_the_next_conduction_band_of_its_spin_eV": 3.6, "hole_mass_mₑ": 30, "hole_masses_by_direction_mₑ": {"in the ab plane": 23, "along c": "over 50"}, "hole_density_of_states_mass_mₑ": 19, "effective_density_of_valence_states_at_300_K_per_cm3": 2.2e+21, "distance_to_the_next_valence_band_of_its_spin_eV": 2.3}, "ground_state": {"method": "r²SCAN+rVV10", "program": "dft", "energy_above_hull_meV_per_atom": 74, "magnetic_order": "antiferromagnetic"}, "notes_on_the_results": {"notes": ["Holes: 22.7 mₑ in the ab plane and 80 along c, with a harmonic mean of 29.8. Their density-of-states mass, with all bands and valleys, is 19.5 mₑ. At the edge's own wavevector, the next band of its spin lies 2.44 eV lower. Among the states within 0.1 eV of the edge, that vertical distance falls to about 2.30 eV.", "The gap of these bands, 0.43 eV, is well under HSE06's, 0.97, so their edges may be other states than the real ones, or have other shapes.", "The magnetic cell is twice as large as the crystal's primitive cell. That folds the bands, so the next band can be the same one, brought from another wavevector.", "The remaining notes are on the crystal's structure and ground state.", "In r²SCAN+rVV10, a gap as narrow as this crystal's is often half the real one, or less.", "By the formula's charges, its Sn has a partly filled s shell, so in the real crystal those ions may split into two valences, and have no moments. In our tests the lowest forms of BaBiO₃, SrBiO₃ and BiO₂ had two Bi sites and no moments."], "on_the_method": {"known_error": "We have no test on magnets or on bands as narrow as its electrons' and holes', whose masses depend strongly on the functional, and whose real carriers often hop as small polarons."}}, "run_times": {"this_property": ["r²SCAN+rVV10 single point with band energies, 5 runs (20 atoms, 98 k-points, spin-polarised): from 33 s (bands at 1 k-point) to 5.5 min (bands at 320 k-points) on 16 vCPUs (Intel Xeon), summing to 13 min.", "BoltzTraP2, band interpolation and Boltzmann transport (20 atoms, 4 bands, 97 irreducible k-points): 3 s on 4 vCPUs (Intel Xeon).", "Together these used 3.6 vCPU-hours."]}}